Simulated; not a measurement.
{"material": "amorphous SiO₂/largely crystalline HfO₂ with an oxide layer of 75% Nb and 25% La", "family": "dipole layers between amorphous silica and largely crystalline hafnia", "design": {"dopant": "Nb", "codopant": "La", "share": 25}, "added_cations_1e14_per_cm2": {"La": 1.81, "Nb": 5.44}, "method": "Learned potentials made this structure. NEP89 quenched the two films, and PET-MAD relaxed them, and then, with every mass set to 25 u, melted the middle of the stack at 5000 K, held it at 3200 K for 4.5 ps, cooled it to 1400 K in 9 ps and then to 100 K, and relaxed it. r²SCAN at 500 eV (PAW, Γ point, dipole correction) then relaxed it for up to 12 steps, towards 0.12 eV/Å. Atoms tagged 0 stayed where the potentials put them, and those tagged 2 moved as one body. The undoped stacks' and crystalline oxides' values were calculated beforehand in the DFT code, with the same PAW files. A threshold shift is the vacuum step of a blank, which is the same stack with a layer of HfO₂, less this stack's.", "check_against_measurements": "This method missed its check: for six elements, differences between mean shifts were 0.32 V off, where 0.25 was allowed and predicting no change gives 0.44. That supports a large change's direction, and not its size. The other quantities are unchecked. No measured shift was compared for Nb.", "limits": "There is no silicon channel, gate metal or fixed charge, and the layer was put at the interface by hand. The potentials have no explicit long-range electrostatics. PET-MAD's energies favour large dipoles more than r²SCAN's do, so it probably exaggerates differences between layers. The slab's free faces can set its gap. The melt's height is fixed by an assumed volume for each oxide, which the added thickness mostly repeats.", "note": "This is one small glass. Its step scatters from glass to glass by 0.6 to 1.2 V, depending on the layer, so only the mean of many is a prediction. A state's shares are as the DFT code divides it among the atoms, and another division would give other shares.", "zero_of_the_shifts": "The blank only adds HfO₂ to HfO₂, which should shift nothing, yet its vacuum step lies 0.26 ± 0.05 V from that of the stack with no layer, for an unknown cause. So the zero of these shifts is unsure by about that much, and those from the blank were mostly more negative than the measured ones. This layer's mean shift is negative from the blank and positive from the stack with no layer, so the calculation doesn't show which way it moves a threshold.", "threshold_shift_of_all_cells_V": {"mean": -0.256, "standard_error": 0.071, "cells": 127, "mean_from_the_stack_with_no_layer": 0.009}, "r2SCAN": {"vacuum_step_hafnia_less_silica_eV": -0.99, "slab_gap_eV": 2.931, "highest_filled_state_shares": {"O": 0.94, "Si": 0.04, "Hf": 0.0, "La": 0.01, "Nb": 0.01}, "lowest_empty_state_shares": {"O": 0.31, "Si": 0.01, "Hf": 0.03, "La": 0.04, "Nb": 0.62}, "threshold_shift_V": -0.427, "largest_force_left_eV_per_angstrom": 0.107, "dopants": {"La": {"effective_coordination_number": 7.81, "oxygen_bond_angstrom": 2.485, "share_of_its_oxygens_on_Si": 0.35, "share_of_its_oxygens_on_Hf": 0.53}, "Nb": {"effective_coordination_number": 4.78, "oxygen_bond_angstrom": 1.933, "share_of_its_oxygens_on_Si": 0.32, "share_of_its_oxygens_on_Hf": 0.57}}, "Si_O_Si_bridges": 42, "oxygens_on_one_Si": 12, "O_O_bonds": 0}, "structure_from_the_learned_potentials": {"cell_angstrom": [10.5, 10.5, 30.0], "elements": "O O O O O O Si O O O O O Si Si O O Si O O Si O O Si Si O O O Si O Si Si O O O O O Si O O O Si O O Si Si Si O Si Si Si Si Si O O Si Si O O O O O Si O O Si O O O O O O O Hf O Hf Hf O Hf Hf Hf O Hf O O O O O O O Hf Hf O Hf Hf O O O O Hf O O O Hf O O O O Hf O O O O O Hf O O O Hf Hf Hf O Hf O O O Hf Hf O O O O O O O O O O Hf Hf O O O Hf O La O Nb Nb O O O Nb Nb O O O O O Nb O Nb O O O La O O O O O", "tags": "11011101000011110100001111110101011001101010001011111001111110011000000121112121222212212121211121221121211211122111211112222122112212222121112211111111111111111111111111", "positions_angstrom": [[7.136, 4.005, 11.268], [4.78, 9.477, 12.938], [5.738, 10.232, 6.405], [7.558, 9.688, 12.955], [2.949, 6.502, 12.85], [3.998, 0.233, 10.743], [6.43, 6.566, 7.633], [9.466, 5.416, 10.837], [1.25, 0.537, 7.518], [0.655, 1.933, 5.398], [3.642, 8.702, 6.843], [6.142, 5.999, 9.155], [4.46, 3.801, 14.053], [4.974, 6.58, 10.119], [10.063, 1.355, 9.215], [8.953, 1.592, 13.392], [0.728, 7.141, 8.034], [2.362, 1.95, 9.476], [9.621, 7.134, 5.487], [8.644, 1.46, 8.372], [10.139, 5.967, 7.791], [3.02, 0.403, 5.725], [3.014, 5.159, 11.9], [9.762, 2.925, 13.833], [2.354, 9.82, 16.156], [6.831, 1.463, 11.918], [10.27, 8.792, 15.651], [1.763, 1.521, 13.971], [0.461, 9.756, 5.292], [7.543, 0.821, 13.269], [0.999, 1.764, 8.554], [4.206, 5.358, 10.826], [2.16, 6.698, 7.382], [0.792, 7.125, 9.654], [5.142, 2.37, 9.988], [4.944, 6.432, 6.919], [1.363, 0.512, 5.901], [7.691, 2.296, 9.406], [1.314, 7.91, 17.555], [7.773, 0.113, 8.146], [3.904, 1.332, 9.59], [8.379, 9.39, 5.976], [3.763, 4.315, 15.492], [7.14, 9.61, 7.033], [4.124, 10.233, 6.782], [3.674, 7.267, 7.554], [5.067, 2.352, 14.006], [10.28, 2.947, 6.382], [0.405, 6.153, 10.901], [1.111, 9.481, 15.138], [1.899, 7.736, 12.708], [6.677, 2.526, 10.663], [9.062, 4.207, 13.122], [0.056, 8.493, 7.438], [9.87, 8.713, 5.986], [3.528, 10.017, 12.059], [0.817, 2.68, 13.353], [1.59, 5.047, 11.122], [0.481, 7.159, 12.192], [7.69, 6.458, 12.392], [0.709, 0.381, 14.458], [9.252, 5.818, 6.435], [8.962, 2.128, 6.92], [5.562, 7.622, 11.204], [8.287, 4.996, 11.91], [9.746, 4.379, 5.791], [3.961, 7.389, 9.149], [6.796, 8.162, 7.696], [7.65, 5.815, 6.84], [4.055, 0.388, 8.276], [0.745, 3.134, 7.698], [2.477, 8.849, 11.683], [5.175, 6.698, 23.178], [8.472, 9.508, 17.605], [5.144, 0.427, 19.38], [8.508, 5.83, 19.28], [5.174, 2.814, 24.651], [6.913, 8.378, 20.65], [3.425, 4.11, 24.281], [1.678, 0.569, 19.306], [1.675, 2.815, 24.653], [6.926, 9.361, 24.278], [10.425, 0.332, 22.892], [6.925, 2.861, 22.696], [1.765, 9.581, 20.769], [5.177, 8.066, 24.649], [5.175, 0.007, 24.703], [2.728, 1.956, 15.197], [3.423, 2.86, 22.696], [3.122, 3.046, 16.976], [3.425, 9.361, 24.278], [8.783, 9.482, 20.784], [6.923, 4.11, 24.281], [10.34, 3.212, 20.646], [3.373, 9.729, 18.783], [1.622, 4.184, 20.471], [3.425, 0.333, 22.889], [8.68, 4.32, 20.803], [8.673, 6.697, 23.179], [10.428, 8.111, 22.692], [1.714, 7.032, 21.001], [6.944, 4.519, 18.997], [10.425, 9.358, 24.28], [1.784, 1.703, 20.992], [3.426, 5.583, 22.892], [3.47, 1.839, 18.898], [5.148, 1.738, 20.984], [1.674, 6.697, 23.176], [8.577, 1.735, 20.983], [10.17, 7.15, 19.192], [6.8, 1.811, 18.936], [8.675, 8.066, 24.65], [8.674, 0.007, 24.708], [6.925, 3.131, 20.538], [4.588, 8.373, 16.039], [5.607, 5.873, 17.031], [10.426, 2.858, 22.699], [8.68, 0.363, 19.249], [0.045, 8.444, 20.669], [3.424, 3.176, 20.518], [5.668, 2.962, 16.706], [5.176, 1.447, 23.178], [3.426, 8.11, 22.694], [1.675, 5.256, 24.704], [5.174, 5.257, 24.705], [5.279, 5.707, 19.209], [1.675, 1.447, 23.18], [8.676, 2.816, 24.654], [0.047, 9.802, 18.944], [5.135, 4.274, 20.736], [8.671, 5.256, 24.707], [6.924, 5.583, 22.891], [5.134, 6.936, 21.01], [6.928, 8.111, 22.693], [1.674, 8.065, 24.648], [6.927, 0.335, 22.891], [1.676, 0.006, 24.706], [3.406, 8.303, 20.612], [10.424, 4.111, 24.283], [3.701, 7.187, 18.871], [6.873, 7.078, 19.12], [8.556, 6.949, 21.071], [8.677, 1.448, 23.182], [10.423, 5.583, 22.893], [4.549, 0.237, 14.906], [6.067, 7.501, 14.362], [10.405, 2.832, 17.289], [6.593, 8.016, 12.757], [1.828, 8.44, 14.133], [2.792, 0.671, 13.0], [8.85, 6.631, 17.242], [3.144, 8.332, 17.23], [6.81, 1.626, 16.791], [6.98, 0.901, 14.859], [8.724, 1.728, 17.324], [3.034, 6.546, 16.402], [6.855, 9.919, 19.36], [1.444, 4.087, 16.961], [4.766, 6.283, 15.539], [9.981, 4.247, 18.603], [9.745, 8.217, 17.4], [5.489, 0.367, 17.205], [10.388, 1.805, 19.212], [9.84, 3.127, 15.455], [1.617, 5.753, 18.628], [3.344, 3.903, 12.834], [3.664, 4.372, 18.615], [1.415, 1.659, 17.378], [5.017, 9.503, 20.85], [5.391, 5.15, 14.008]]}, "structure_after_r2SCAN": {"cell_angstrom": [10.5, 10.5, 30.0], "elements": "O O O O O O Si O O O O O Si Si O O Si O O Si O O Si Si O O O Si O Si Si O O O O O Si O O O Si O O Si Si Si O Si Si Si Si Si O O Si Si O O O O O Si O O Si O O O O O O O Hf O Hf Hf O Hf Hf Hf O Hf O O O O O O O Hf Hf O Hf Hf O O O O Hf O O O Hf O O O O Hf O O O O O Hf O O O Hf Hf Hf O Hf O O O Hf Hf O O O O O O O O O O Hf Hf O O O Hf O La O Nb Nb O O O Nb Nb O O O O O Nb O Nb O O O La O O O O O", "tags": "11011101000011110100001111110101011001101010001011111001111110011000000121112121222212212121211121221121211211122111211112222122112212222121112211111111111111111111111111", "positions_angstrom": [[7.004, 3.976, 11.222], [4.565, 9.358, 12.905], [5.738, 10.232, 6.405], [7.353, 9.619, 12.965], [2.789, 6.391, 12.752], [3.876, 0.165, 10.722], [6.43, 6.566, 7.633], [9.313, 5.366, 10.712], [1.25, 0.537, 7.518], [0.655, 1.933, 5.398], [3.642, 8.702, 6.843], [6.142, 5.999, 9.155], [4.186, 3.641, 13.956], [4.921, 6.507, 10.101], [10.059, 1.357, 9.208], [8.716, 1.515, 13.354], [0.728, 7.141, 8.034], [2.336, 1.945, 9.48], [9.621, 7.134, 5.487], [8.644, 1.46, 8.372], [10.139, 5.967, 7.791], [3.02, 0.403, 5.725], [2.869, 5.069, 11.766], [9.566, 2.832, 13.738], [1.99, 9.635, 16.107], [6.659, 1.409, 11.874], [9.929, 8.634, 15.546], [1.495, 1.331, 13.88], [0.461, 9.756, 5.292], [7.302, 0.756, 13.252], [0.999, 1.764, 8.554], [4.088, 5.279, 10.716], [2.16, 6.698, 7.382], [0.734, 7.122, 9.647], [5.079, 2.332, 9.955], [4.944, 6.432, 6.919], [1.363, 0.512, 5.901], [7.663, 2.272, 9.406], [0.925, 7.704, 17.446], [7.773, 0.113, 8.146], [3.856, 1.295, 9.597], [8.379, 9.39, 5.976], [3.393, 4.16, 15.342], [7.14, 9.61, 7.033], [4.124, 10.233, 6.782], [3.674, 7.267, 7.554], [4.743, 2.175, 13.935], [10.28, 2.947, 6.382], [0.265, 6.076, 10.808], [0.787, 9.307, 15.042], [1.718, 7.615, 12.631], [6.598, 2.484, 10.63], [8.958, 4.141, 13.009], [0.056, 8.493, 7.438], [9.87, 8.713, 5.986], [3.344, 9.903, 11.991], [0.607, 2.526, 13.257], [1.451, 4.964, 10.975], [0.303, 7.021, 12.136], [7.6, 6.399, 12.382], [0.42, 0.193, 14.319], [9.252, 5.818, 6.435], [8.962, 2.128, 6.92], [5.443, 7.509, 11.243], [8.172, 4.956, 11.832], [9.746, 4.379, 5.791], [3.961, 7.389, 9.149], [6.796, 8.162, 7.696], [7.65, 5.815, 6.84], [4.055, 0.388, 8.276], [0.745, 3.134, 7.698], [2.299, 8.731, 11.609], [4.741, 6.484, 23.088], [8.091, 9.384, 17.479], [4.742, 0.198, 19.29], [8.106, 5.629, 19.17], [4.741, 2.6, 24.561], [6.494, 8.154, 20.563], [2.991, 3.896, 24.191], [1.268, 0.363, 19.189], [1.241, 2.601, 24.563], [6.492, 9.148, 24.188], [9.991, 0.118, 22.802], [6.491, 2.647, 22.606], [1.352, 9.373, 20.665], [4.744, 7.853, 24.559], [4.741, -0.207, 24.613], [2.417, 1.738, 15.148], [2.989, 2.646, 22.606], [2.813, 2.867, 16.872], [2.991, 9.147, 24.188], [8.382, 9.268, 20.694], [6.489, 3.897, 24.191], [9.933, 2.988, 20.547], [2.981, 9.509, 18.697], [1.216, 3.96, 20.383], [2.991, 0.119, 22.799], [8.277, 4.104, 20.71], [8.239, 6.483, 23.089], [9.995, 7.897, 22.602], [1.292, 6.821, 20.912], [6.536, 4.305, 18.919], [9.992, 9.144, 24.19], [1.352, 1.482, 20.888], [2.992, 5.369, 22.802], [3.065, 1.616, 18.8], [4.73, 1.514, 20.888], [1.241, 6.483, 23.086], [8.159, 1.521, 20.908], [9.765, 6.948, 19.091], [6.422, 1.598, 18.854], [8.242, 7.852, 24.56], [8.241, -0.206, 24.618], [6.526, 2.926, 20.464], [4.206, 8.174, 15.931], [5.244, 5.664, 16.951], [9.992, 2.644, 22.609], [8.279, 0.126, 19.183], [-0.354, 8.222, 20.578], [3.018, 2.956, 20.425], [5.075, 2.707, 16.7], [4.742, 1.234, 23.088], [2.992, 7.896, 22.604], [1.241, 5.042, 24.614], [4.741, 5.043, 24.615], [4.866, 5.488, 19.152], [1.241, 1.233, 23.09], [8.242, 2.602, 24.564], [-0.357, 9.566, 18.842], [4.731, 4.055, 20.675], [8.238, 5.043, 24.617], [6.49, 5.369, 22.801], [4.719, 6.721, 20.93], [6.495, 7.898, 22.603], [1.241, 7.851, 24.558], [6.494, 0.121, 22.801], [1.242, -0.208, 24.616], [2.988, 8.098, 20.523], [9.99, 3.897, 24.193], [3.302, 6.973, 18.797], [6.461, 6.864, 19.033], [8.142, 6.731, 20.973], [8.243, 1.234, 23.092], [9.989, 5.369, 22.803], [4.241, 0.045, 14.867], [5.842, 7.349, 14.34], [10.05, 2.658, 17.185], [6.457, 7.909, 12.785], [1.57, 8.279, 14.069], [2.545, 0.515, 12.918], [8.449, 6.488, 17.142], [2.761, 8.108, 17.132], [6.407, 1.503, 16.75], [6.686, 0.853, 14.817], [8.306, 1.696, 17.178], [2.686, 6.332, 16.345], [6.454, 9.695, 19.293], [1.112, 3.88, 16.906], [4.439, 6.096, 15.458], [9.593, 4.059, 18.517], [9.36, 8.065, 17.294], [5.214, 0.115, 17.125], [9.959, 1.577, 19.112], [9.604, 3.039, 15.35], [1.217, 5.545, 18.539], [3.163, 3.788, 12.669], [3.28, 4.172, 18.56], [0.988, 1.429, 17.276], [4.6, 9.287, 20.764], [5.168, 4.956, 13.987]]}, "run_times": ["melt and quench of 2 cells with the learned potential PET-MAD, 64 runs (170 atoms): 2,543 to 5,488 s each on 4 vCPUs (AMD EPYC, Intel Xeon).", "r²SCAN relaxation, 128 runs (170 atoms): 110 to 845 s each on 16 vCPUs (AMD EPYC, Intel Xeon).", "HSE06 single point, 4 runs (170 atoms): 463 to 545 s each on 16 vCPUs (AMD EPYC)."]}